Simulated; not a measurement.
{"formula": "MnCoPtGa", "space_group": "F-43m", "property": "magnetic moments under pressure", "method": {"name": "r²SCAN, from cells of slightly less and more volume with the shape and atoms relaxed, at 0 K", "program": "dft", "known_error": "In our tests of r²SCAN on three strongly magnetic metals, the net moment's fall with pressure was within 12% of the measured one in two of them, but three times too small in YFe₂, and in 29 crystals whose d ln m/d ln V was 1 or more, another meta-GGA found no magnetic order in half, and typically differed by a factor of two in the rest."}, "notes": ["The values leave out spin–orbit coupling.", "The remaining notes are on the crystal's structure and ground state.", "r²SCAN can give a metal moments that are too large, or that the real one lacks, and can choose the wrong order."], "structure": {"cell": {"a": 5.98}, "sites": [["Mn", "4a", 0, 0, 0], ["Co", "4c", 0.25, 0.25, 0.25], ["Pt", "4d", 0.75, 0.75, 0.75], ["Ga", "4b", 0.5, 0.5, 0.5]], "relaxed_in": "r²SCAN", "starting_structure": "a calculated one from the Open Quantum Materials Database"}, "values": {"log_moment_slope_with_log_volume": 0.47, "hydrostatic_bulk_modulus_GPa": 180}, "ground_state": {"method": "r²SCAN", "program": "dft", "energy_above_hull_meV_per_atom": 0, "magnetic_order": "ferromagnetic"}, "notes_on_the_results": {"notes": ["With 2% less and more volume (steps of 0.02 in ln V), and the shape and atoms relaxed, in the same magnetic order, the pressure changes by +3.79 and −3.39 GPa, which is a bulk modulus of 180 GPa.", "The integral of the spin density's size, which is 1.46 μB per atom, changes by −0.92% when squeezed and by +0.98% when stretched, so d ln m/d ln V is 0.47. The net moment changes by −0.027 and +0.035 μB per formula unit."]}, "run_times": {"this_property": ["r²SCAN relaxation in a fixed cell, 3 runs (4 atoms, 16×16×16 k-mesh, spin-polarised, 1 step): 9 to 10 s each on 16 vCPUs (AMD EPYC), summing to 28 s."]}}